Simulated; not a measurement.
{"formula": "LiNbO3", "space_group": "R3c", "property": "a dopant's or impurity's charge states, levels and formation energy", "of": {"defect": "interstitial Cu"}, "series": ["Guests between the atoms in LiNbO3 (R3c)", "Cu between the atoms in different crystals"], "results": {"r²SCAN": {"method": {"name": "r²SCAN supercell at one k-point, searched from several starting structures in PBEsol, corrected for its size, and set against HSE06's band edges, with the energies of the states that are stable or nearly so from a larger supercell of 190 atoms", "program": "VASP 6.6.1 for the supercells and the alignment of the band edges, and our DFT code for the host's permittivities, gap in HSE06 and competing phases, with our own scripts for the search, the relaxations and the size correction", "known_error": "As it's run here, against 10 measured levels of interstitials (all in Si or Ge), this method was 0.08 eV off on average, or 7% of the gap (18% at worst), where guessing mid-gap is 27% off. Any that it didn't find in the gap (2) count as at its edge. That passed our mark. The tests of the method as it's run here weren't blind: the calculation, and our rules for which values count, were refined after results on those cases had been seen, though nothing was fitted to them. Formation energies were checked only for 8 interstitial 3d metals in Si, and were 0.43 eV (16%) from measured ones on average, and mostly too low.", "formation_energies": "They are VASP's, all lowered by 0.08 eV, which is our DFT code's difference from it on single points at a charge of +2, each with its own elements. That is because VASP's PAW files here are lighter. At a charge of +5 the shifted energy still lies about 0.18 eV above our DFT code's."}, "values": {"host_band_gap_in_HSE06_eV": 5.03, "stable_charges": [5, 4, 3, 2, 1, 0], "further_charges_may_be_stable": true, "transition_levels": [{"charges": "+5/+4", "above_valence_band_eV": 0.6, "below_conduction_band_eV": 4.43}, {"charges": "+4/+3", "above_valence_band_eV": 0.79, "below_conduction_band_eV": 4.24}, {"charges": "+3/+2", "above_valence_band_eV": 1.97, "below_conduction_band_eV": 3.06}, {"charges": "+2/+1", "above_valence_band_eV": 2.93, "below_conduction_band_eV": 2.1}, {"charges": "+1/0", "rests_on": "the carrier's orbital in the distorted cell without it, which avoids self-interaction", "above_valence_band_eV": 4.46, "below_conduction_band_eV": 0.58}], "formation_energy_with_fermi_level_at_valence_band_top_eV": {"+5": -7.76, "+4": -7.16, "+3": -6.37, "+2": -4.4, "+1": -1.47, "0": 2.98}, "formation_energy_with_fermi_level_in_mid_gap_eV": 0.63, "growth_for_these_energies": {"favours_the_defect": "most", "chemical_potentials_from_elements_at_0_K_eV": {"Cu": 0.0}, "in_equilibrium_with": ["elemental Cu"]}, "unpaired_electrons": {"+5": 0, "+4": 1, "+3": 2, "+2": 1, "+1": 0, "0": 1}, "capture_of_a_carrier": {"charge_before": 1, "captures": "hole", "zero_phonon_line_eV": 2.93, "relaxation_energy_eV": 1.08, "mean_phonon_energy_meV": 47, "huang_rhys_factor": 23.2, "classical_barrier_to_nonradiative_capture_eV": 0.79, "emission_peak_if_radiative_eV": 1.85, "emission_width_at_300_K_eV": 0.62}}, "bader_charges": {"method": "Bader's partition of r²SCAN's density in our DFT code, on VASP's structures and spins, in units of e. They are usually much smaller than formal charges.", "by_the_cell's_charge": {"+5": {"guest": 1.53, "nearest_neighbours": [{"element": "O", "count": 6, "mean_charge": -1.08, "in_the_perfect_crystal": -1.26}]}, "+4": {"guest": 1.52, "nearest_neighbours": [{"element": "O", "count": 6, "mean_charge": -1.14, "in_the_perfect_crystal": -1.26}]}, "+3": {"guest": 1.48, "nearest_neighbours": [{"element": "O", "count": 6, "mean_charge": -1.21, "in_the_perfect_crystal": -1.26}]}, "+2": {"guest": 1.26, "nearest_neighbours": [{"element": "O", "count": 6, "mean_charge": -1.25, "in_the_perfect_crystal": -1.26}]}, "+1": {"guest": 0.85, "nearest_neighbours": [{"element": "O", "count": 3, "mean_charge": -1.25, "in_the_perfect_crystal": -1.26}]}}}, "second_code": {"method": "Our DFT code repeated the stable states in r²SCAN as single points on VASP's structures and spins, with its own PAW files and its own energies of the elements. It then searched each for a lower electronic state, with the spin free and the atoms held. The structures, the band edges, any change in a larger supercell and any hydrogen-like estimate are taken from the first calculation, so those aren't checked. For a localised carrier only the closed shell at its structure was repeated, since its energy is taken from that.", "levels_above_valence_band": {"(+5/+4)": {"VASP_eV": 0.6, "dft_eV": 0.71, "difference_as_percent_of_the_gap": 2.3}, "(+4/+3)": {"VASP_eV": 0.79, "dft_eV": 0.84, "difference_as_percent_of_the_gap": 1.0}, "(+3/+2)": {"VASP_eV": 1.97, "dft_eV": 1.99, "difference_as_percent_of_the_gap": 0.4}, "(+2/+1)": {"VASP_eV": 2.93, "dft_eV": 2.99, "difference_as_percent_of_the_gap": 1.3}, "(+1/0)": {"VASP_eV": 4.46, "dft_eV": 4.55, "difference_as_percent_of_the_gap": 1.8}}, "formation_energy_from_the_elements_in_mid_gap": {"VASP_eV": 0.71, "dft_eV": 0.63, "difference_as_percent": -11.4}, "search_by_charge": {"+5": "It found no state more than 0.05 eV lower.", "+4": "It found no state more than 0.05 eV lower.", "+3": "It found no state more than 0.05 eV lower.", "+2": "It found no state more than 0.05 eV lower.", "+1": "It found no state more than 0.05 eV lower."}}, "g0w0": {"method": "Our DFT code ran G₀W₀ from r²SCAN, without spin–orbit coupling, on the host's own cell, with a k-mesh of 3×3×3, and on the defect's closed shells, with the supercell's 80 sites and one k-point. A closed shell's quasiparticle gives the level with the atoms held, and our own code corrects that for the cell's size, taking its charge as a point. VASP's energy of the relaxation that follows is added where an electron leaves, and subtracted where one arrives. A level that takes several electrons at once is the mean of its steps. These levels weren't converged in the cell's size or checked against measurements, and a d or f level can depend strongly on the functional from which G₀W₀ starts.", "host's_gap_eV": 5.3, "levels": {"(+5/+4)": {"r²SCAN's_level_as_percent_of_HSE06's_gap": 12, "G₀W₀'s_level_above_its_valence_band_eV": 0.45, "as_percent_of_its_gap": 9, "steps": [{"from_charge": 5, "to_charge": 4, "G₀W₀'s_level_with_the_atoms_held_eV": 1.5, "r²SCAN's_relaxation_energy_eV": 0.56, "change_in_a_larger_supercell_eV": -0.49, "doubt": "The guest has a host atom's site at a charge of +4 but not at +5, so this relaxation energy includes that rearrangement."}]}, "(+2/+1)": {"r²SCAN's_level_as_percent_of_HSE06's_gap": 58, "doubt": "Our DFT code warned of this quasiparticle, or it mixes several of r²SCAN's orbitals.", "G₀W₀'s_level_above_its_valence_band_eV": 3.71, "as_percent_of_its_gap": 70, "steps": [{"from_charge": 1, "to_charge": 2, "G₀W₀'s_level_with_the_atoms_held_eV": 2.64, "r²SCAN's_relaxation_energy_eV": 1.08, "change_in_a_larger_supercell_eV": -0.01}]}}}}, "HSE06": {"method": {"name": "HSE06 supercell at one k-point, with the atoms relaxed from where r²SCAN left them after a search in PBEsol, and also from where the other hybrid did, and corrected for its size, with r²SCAN's changes of energy in a larger supercell of 190 atoms", "program": "Our DFT code, after the semilocal runs in VASP 6.6.1, with our own scripts for the search, the relaxations and the size correction", "known_error": "As it's run here, against 9 measured levels of interstitials (all in Si or Ge), this method was 0.13 eV off on average, or 12% of the gap (28% at worst), where guessing mid-gap is 26% off. Any that it didn't find in the gap (2) count as at its edge. That missed our pass mark, since it lacked over a fifth of the levels. It gave no value for 1 more. The tests of the method as it's run here weren't blind: the calculation, and our rules for which values count, were refined after results on those cases had been seen, though nothing was fitted to them."}, "values": {"host_band_gap_eV": 5.13, "stable_charges": [5, 4, 3, 2, 1, 0], "further_charges_may_be_stable": true, "transition_levels": [{"charges": "+5/+4", "above_valence_band_eV": 0.16, "below_conduction_band_eV": 4.97}, {"charges": "+4/+3", "above_valence_band_eV": 0.59, "below_conduction_band_eV": 4.54}, {"charges": "+3/+2", "above_valence_band_eV": 1.5, "below_conduction_band_eV": 3.63}, {"charges": "+2/+1", "above_valence_band_eV": 3.13, "below_conduction_band_eV": 2.0}, {"charges": "+1/0", "above_valence_band_eV": 4.5, "below_conduction_band_eV": 0.63}], "capture_of_a_carrier": {"charge_before": 1, "captures": "hole", "zero_phonon_line_eV": 3.13, "relaxation_energy_eV": 1.29, "mean_phonon_energy_meV": 55, "huang_rhys_factor": null, "classical_barrier_to_nonradiative_capture_eV": 0.65, "emission_peak_if_radiative_eV": 1.84, "emission_width_at_300_K_eV": 0.71}}}, "DD-RSH-CAM": {"method": {"name": "DD-RSH-CAM supercell at one k-point, with the atoms relaxed from where r²SCAN left them after a search in PBEsol, and also from where the other hybrid did, and corrected for its size, with r²SCAN's changes of energy in a larger supercell of 190 atoms", "program": "Our DFT code, after the semilocal runs in VASP 6.6.1, with our own scripts for the search, the relaxations and the size correction", "known_error": "As it's run here, against 9 measured levels of interstitials (all in Si or Ge), this method was 0.23 eV off on average, or 20% of the gap (54% at worst), and mostly too high, where guessing mid-gap is 26% off. Any that it didn't find in the gap (2) count as at its edge. That missed our pass mark, since it lacked over a fifth of the levels. It gave no value for 1 more. The tests of the method as it's run here weren't blind: the calculation, and our rules for which values count, were refined after results on those cases had been seen, though nothing was fitted to them."}, "values": {"host_band_gap_eV": 6.19, "stable_charges": [5, 4, 3, 2, 1, 0], "further_charges_may_be_stable": true, "transition_levels": [{"charges": "+5/+4", "above_valence_band_eV": 0.33, "below_conduction_band_eV": 5.86}, {"charges": "+4/+3", "above_valence_band_eV": 1.59, "below_conduction_band_eV": 4.6}, {"charges": "+3/+2", "above_valence_band_eV": 1.73, "below_conduction_band_eV": 4.47}, {"charges": "+2/+1", "above_valence_band_eV": 4.83, "below_conduction_band_eV": 1.37}, {"charges": "+1/0", "above_valence_band_eV": 5.26, "below_conduction_band_eV": 0.94}], "capture_of_a_carrier": {"charge_before": 3, "captures": "electron", "zero_phonon_line_eV": 4.47, "relaxation_energy_eV": 1.38, "mean_phonon_energy_meV": 72, "huang_rhys_factor": 19.1, "classical_barrier_to_nonradiative_capture_eV": 1.72, "emission_peak_if_radiative_eV": 3.08, "emission_width_at_300_K_eV": 0.79}}}}, "agreement": "The functionals r²SCAN, HSE06 and DD-RSH-CAM agree that this defect can turn positive (a donor level), and that it is stable at a charge of +5, +4, +3, +2, +1 and 0. A level counts here however deep it is, and needn't dope the crystal. Further charges may be stable in each. Of the levels that can be compared, (+2/+1) differs most: r²SCAN, HSE06 and DD-RSH-CAM put it 58%, 61% and 78% of the way up their gaps, and differ by 20% of the gap. These results aren't independent: the hybrids start from r²SCAN's structures and spins, or from each other's, and try no other charge, and r²SCAN takes HSE06's band edges. At a charge of +4 their spins differ, with a net moment of 1 μB in r²SCAN, 3 μB in HSE06 and 3 μB in DD-RSH-CAM.", "formation_energy_from_the_elements_in_mid_gap": {"about": "The guest comes from its element at 0 K, and any atom that it replaces returns to its own, so no compound limits their chemical potentials. The Fermi level is in the middle of HSE06's gap, and each method has its own lowest charge there. The elements have r²SCAN's structures and magnetic orders in each method, but for weak moments and moves worth under 0.05 eV, and any change that r²SCAN found in a larger supercell is added in each. Unless it's noted otherwise, the r²SCAN and rev-vdW-DF2 values are VASP's, shifted by our DFT code's difference from it on single points in r²SCAN. The HSE06 value comes from the same code and supercells as its levels, with no dispersion forces. The rev-vdW-DF2 value comes from single points in VASP on r²SCAN's structures and spins, at each charge within 0.5 eV of the lowest in r²SCAN. HSE06's and rev-vdW-DF2's formation energies haven't been checked against measurements.", "r²SCAN": {"program": "VASP, shifted towards our DFT code", "charge": 2, "energy_eV": 0.63}, "HSE06": {"program": "our DFT code", "charge": 2, "energy_eV": 0.46, "by_charge_with_fermi_level_at_valence_band_top_eV": {"+5": -6.92, "+4": -6.75, "+3": -6.17, "+2": -4.67, "+1": -1.54, "0": 2.96}}, "rev-vdW-DF2": {"program": "VASP, shifted towards our DFT code", "charge": 2, "energy_eV": 1.04}, "agreement": {"on_the_sign": "they agree", "spread_eV": 0.58, "spread_as_percent_of_the_mean_size": 82}}, "explaining_quantities": {"about": "These are for the first supercell, and the charges that came out stable, except those whose energy is only an estimate. Each functional relaxes from the last one's structure, and stops once it's predicted to gain under 8 meV more (16 in r²SCAN, after its first step), so distances may be a few hundredths of an Å off its own minimum, or still the last one's. One k-point can split bonds that should be equal, by as much as 6% for a soft centre in a narrow gap, and so a splitting of that size doesn't show a real distortion. A guest's move off its site may be false too. Orbitals are Kohn–Sham ones at the supercell's one k-point, which misses the band edges, and count from that functional's own valence-band top with no correction for the cell's charge, so they aren't transition levels. The nearest atoms needn't all be bonded.", "host_band_edges_on_r²SCAN's_structure_with_the_mean_potentials_aligned": {"r²SCAN": {"valence_band_top_eV": 0.0, "conduction_band_bottom_eV": 3.94}, "HSE06": {"valence_band_top_eV": -0.71, "conduction_band_bottom_eV": 4.32}}, "host_static_permittivity_in_r²SCAN_principal_values": [24.3, 39.6, 39.6], "r²SCAN": {"moments_and_shares": "within VASP's atomic spheres", "by_charge": {"+5": {"nearest_atoms_Å": {"O": [1.87, 1.87, 1.88, 1.91, 1.91, 1.91], "Li": [2.3]}, "largest_move_of_a_host_atom_Å": 0.57, "the_cell's_moment_μB": 0, "highest_filled_orbital": {"eV": 0.02, "percent_on_the_guest": 0}, "lowest_empty_orbital": {"eV": 0.82, "percent_on_the_guest": 35}}, "+4": {"nearest_atoms_Å": {"O": [1.9, 1.9, 1.92, 1.92, 2.03, 2.07]}, "largest_move_of_a_host_atom_Å": 3.04, "the_cell's_moment_μB": 1, "moment_on_the_guest_μB": 0.44, "highest_filled_orbital": {"eV": 0.1, "percent_on_the_guest": 24}, "lowest_empty_orbital": {"eV": 0.66, "percent_on_the_guest": 35}}, "+3": {"no_atom_moved_in_this_functional": true, "nearest_atoms_Å": {"O": [1.98, 1.99, 2.0, 2.02, 2.03, 2.04]}, "largest_move_of_a_host_atom_Å": 3.03, "the_cell's_moment_μB": 2, "moment_on_the_guest_μB": 0.95, "highest_filled_orbital": {"eV": 0.11, "percent_on_the_guest": 23}, "lowest_empty_orbital": {"eV": 1.57, "percent_on_the_guest": 53}}, "+2": {"nearest_atoms_Å": {"O": [1.95, 2.01, 2.01, 2.08, 2.22, 2.34]}, "largest_move_of_a_host_atom_Å": 3.04, "the_cell's_moment_μB": 1, "moment_on_the_guest_μB": 0.68, "highest_filled_orbital": {"eV": 1.38, "percent_on_the_guest": 66}, "lowest_empty_orbital": {"eV": 2.33, "percent_on_the_guest": 68}}, "+1": {"nearest_atoms_Å": {"O": [1.94, 1.94, 1.96, 2.77]}, "largest_move_of_a_host_atom_Å": 3.04, "the_cell's_moment_μB": 0, "highest_filled_orbital": {"eV": 2.28, "percent_on_the_guest": 80}, "lowest_empty_orbital": {"eV": 3.79, "percent_on_the_guest": 1}}, "0": {"nearest_atoms_Å": {"O": [1.94, 1.95, 1.98, 2.76]}, "largest_move_of_a_host_atom_Å": 3.05, "percent_of_the_trapped_carrier_on_the_guest": 1}}}, "HSE06": {"moments_and_shares": "Hirshfeld's and Voronoi's, in our DFT code", "by_charge": {"+5": {"nearest_atoms_Å": {"O": [1.84, 1.84, 1.84, 1.91, 1.91, 1.91]}, "largest_move_of_a_host_atom_Å": 0.59, "the_cell's_moment_μB": 0, "highest_filled_orbital": {"eV": 0.02, "percent_on_the_guest": 0}, "lowest_empty_orbital": {"eV": 1.93, "percent_on_the_guest": 30}}, "+4": {"nearest_atoms_Å": {"O": [1.97, 1.98, 1.99, 2.0, 2.01, 2.01]}, "largest_move_of_a_host_atom_Å": 3.16, "the_cell's_moment_μB": 3, "moment_on_the_guest_μB": 1.08, "highest_filled_orbital": {"eV": -0.04, "percent_on_the_guest": 0}, "lowest_empty_orbital": {"eV": 2.15, "percent_on_the_guest": 4}}, "+3": {"nearest_atoms_Å": {"O": [1.99, 2.0, 2.0, 2.01, 2.02, 2.02]}, "largest_move_of_a_host_atom_Å": 3.03, "the_cell's_moment_μB": 2, "moment_on_the_guest_μB": 1.06, "highest_filled_orbital": {"eV": -0.04, "percent_on_the_guest": 5}, "lowest_empty_orbital": {"eV": 2.89, "percent_on_the_guest": 50}}, "+2": {"nearest_atoms_Å": {"O": [1.98, 2.01, 2.04, 2.13, 2.19, 2.31]}, "largest_move_of_a_host_atom_Å": 3.05, "the_cell's_moment_μB": 1, "moment_on_the_guest_μB": 0.77, "highest_filled_orbital": {"eV": 0.65, "percent_on_the_guest": 36}, "lowest_empty_orbital": {"eV": 4.27, "percent_on_the_guest": 64}}, "+1": {"nearest_atoms_Å": {"O": [1.99, 2.0, 2.02, 2.77]}, "largest_move_of_a_host_atom_Å": 3.04, "the_cell's_moment_μB": 0, "highest_filled_orbital": {"eV": 2.17, "percent_on_the_guest": 77}, "lowest_empty_orbital": {"eV": 5.1, "percent_on_the_guest": 0}}, "0": {"nearest_atoms_Å": {"O": [2.0, 2.01, 2.02, 2.81]}, "largest_move_of_a_host_atom_Å": 3.1, "the_cell's_moment_μB": 1, "moment_on_the_guest_μB": 0.0, "highest_filled_orbital": {"eV": 4.14, "percent_on_the_guest": 0}, "lowest_empty_orbital": {"eV": 4.91, "percent_on_the_guest": 0}}}}, "DD-RSH-CAM": {"moments_and_shares": "Hirshfeld's and Voronoi's, in our DFT code", "by_charge": {"+5": {"nearest_atoms_Å": {"O": [1.9, 1.94, 1.94, 1.96, 1.97, 1.97], "Li": [2.28]}, "largest_move_of_a_host_atom_Å": 0.77, "the_cell's_moment_μB": 0, "moment_on_the_guest_μB": 1.32, "highest_filled_orbital": {"eV": -0.01, "percent_on_the_guest": 0}, "lowest_empty_orbital": {"eV": 3.57, "percent_on_the_guest": 1}}, "+4": {"nearest_atoms_Å": {"O": [1.93, 1.96, 1.96, 1.98, 1.98, 1.99]}, "largest_move_of_a_host_atom_Å": 3.16, "the_cell's_moment_μB": 3, "moment_on_the_guest_μB": 1.35, "highest_filled_orbital": {"eV": -0.03, "percent_on_the_guest": 0}, "lowest_empty_orbital": {"eV": 3.97, "percent_on_the_guest": 2}}, "+3": {"nearest_atoms_Å": {"O": [1.97, 1.97, 1.99, 1.99, 2.0, 2.0]}, "largest_move_of_a_host_atom_Å": 3.04, "the_cell's_moment_μB": 2, "moment_on_the_guest_μB": 1.34, "highest_filled_orbital": {"eV": -0.06, "percent_on_the_guest": 0}, "lowest_empty_orbital": {"eV": 4.93, "percent_on_the_guest": 57}}, "+2": {"nearest_atoms_Å": {"O": [1.99, 2.04, 2.06, 2.14, 2.18, 2.28]}, "largest_move_of_a_host_atom_Å": 3.06, "the_cell's_moment_μB": 1, "moment_on_the_guest_μB": 0.89, "highest_filled_orbital": {"eV": 0.16, "percent_on_the_guest": 13}, "lowest_empty_orbital": {"eV": 6.18, "percent_on_the_guest": 1}}, "+1": {"nearest_atoms_Å": {"O": [2.04, 2.04, 2.05, 2.74]}, "largest_move_of_a_host_atom_Å": 3.04, "the_cell's_moment_μB": 0, "highest_filled_orbital": {"eV": 1.62, "percent_on_the_guest": 73}, "lowest_empty_orbital": {"eV": 6.17, "percent_on_the_guest": 0}}, "0": {"nearest_atoms_Å": {"O": [2.04, 2.04, 2.06, 2.74]}, "largest_move_of_a_host_atom_Å": 3.05, "the_cell's_moment_μB": 1, "moment_on_the_guest_μB": 0.01, "highest_filled_orbital": {"eV": 4.0, "percent_on_the_guest": 1}, "lowest_empty_orbital": {"eV": 6.19, "percent_on_the_guest": 0}}}}}, "structure": {"host": {"relaxed_in": "r²SCAN", "relaxed_by": "our DFT code", "cell": {"a": 5.138, "c": 13.884}, "sites": [["Li", "6a", 0, 0, 0], ["Nb", "6a", 0, 0, 0.2181], ["O", "18b", 0.0448, 0.3435, 0.2812]], "starting_structure": "a measured one from the Crystallography Open Database"}, "defect_in_r²SCAN": {"supercell_vectors_Å": [[-5.138, -8.899, 0.0], [-10.275, 0.0, 0.0], [-5.138, -2.966, -9.256]], "the_16_nearest_atoms_from_the_guest_by_charge_Å": {"+5": [["O", -0.84, -1.22, -1.13], ["O", -0.64, 1.34, -1.13], ["O", 1.49, -0.11, -1.14], ["O", -1.64, 0.02, 0.98], ["O", 0.8, -1.43, 0.98], ["O", 0.84, 1.41, 0.98], ["Li", 0.0, 0.0, 2.3], ["Nb", 0.0, 0.01, -2.71], ["Li", 0.02, -3.0, -0.51], ["Li", -2.61, 1.48, -0.52], ["Li", 2.59, 1.52, -0.52], ["Nb", -2.65, -1.58, 0.15], ["Nb", 2.7, -1.5, 0.15], ["Nb", -0.04, 3.09, 0.15], ["O", -1.65, 2.8, 1.08], ["O", -1.61, -2.83, 1.09]], "+4": [["O", -0.64, -1.32, 1.21], ["O", 1.44, 0.11, 1.24], ["O", -1.71, -0.01, -0.88], ["O", 0.83, 1.5, -0.87], ["O", 0.86, -1.59, -0.93], ["O", -0.87, 1.33, 1.32], ["Nb", -0.01, 0.02, 2.9], ["Li", -0.06, 2.94, 0.46], ["Nb", 2.63, 1.59, 0.4], ["Nb", -2.71, 1.48, 0.45], ["Nb", 0.06, -3.1, 0.43], ["O", -1.65, 2.72, -0.96], ["O", 3.21, 0.07, -0.95], ["O", -1.54, -2.89, -0.97], ["Nb", 2.59, -1.49, -1.83], ["Nb", -2.55, -1.57, -1.85]], "+3": [["O", 0.87, 1.55, -0.87], ["O", -1.79, 0.05, -0.87], ["O", 0.91, -1.55, -0.87], ["O", -0.67, -1.36, 1.33], ["O", 1.55, 0.07, 1.32], ["O", -0.88, 1.27, 1.34], ["Nb", -0.01, 0.02, 2.9], ["Li", 2.55, -1.45, 0.49], ["Nb", 0.01, -3.03, 0.48], ["Nb", 2.6, 1.6, 0.47], ["Nb", -2.67, 1.51, 0.52], ["O", 3.18, 0.04, -0.92], ["O", -1.57, -2.82, -0.91], ["O", -1.73, 2.79, -0.92], ["Nb", -2.59, -1.47, -1.78], ["Nb", -0.07, 2.99, -1.8]], "+2": [["O", -0.91, 1.56, -0.74], ["O", 0.62, -1.29, 1.4], ["O", -0.99, -1.58, -0.76], ["O", 1.92, 0.13, -0.79], ["O", 0.88, 1.35, 1.53], ["O", -1.71, 0.1, 1.59], ["Nb", -0.04, 0.05, 3.0], ["Li", -2.57, -1.44, 0.64], ["Nb", -0.03, -2.99, 0.62], ["Nb", 2.6, 1.56, 0.69], ["Nb", -2.62, 1.56, 0.67], ["O", 1.54, -2.77, -0.77], ["O", -3.22, 0.06, -0.76], ["Nb", 2.58, -1.44, -1.66], ["O", 1.69, 2.83, -0.76], ["Nb", 0.03, 3.01, -1.64]], "+1": [["O", 0.99, -1.66, -0.1], ["O", -1.92, 0.19, -0.11], ["O", 0.98, 1.7, -0.09], ["O", -0.7, -1.38, 2.29], ["O", 1.68, 0.11, 2.27], ["O", -0.92, 1.41, 2.28], ["O", -0.98, -1.27, -2.41], ["O", 1.69, -0.06, -2.47], ["O", -0.69, 1.64, -2.42], ["Nb", -2.58, -1.4, -0.98], ["Nb", -0.02, -2.86, 1.34], ["O", -1.56, -2.75, -0.08], ["O", 3.19, 0.08, -0.08], ["Li", 2.56, -1.41, 1.31], ["Nb", 2.64, -1.39, -1.22], ["Nb", -0.03, 3.08, -0.97]], "0": [["O", -1.93, 0.21, -0.1], ["O", 1.04, -1.64, -0.09], ["O", 0.99, 1.72, -0.08], ["O", -0.7, -1.36, 2.3], ["O", 1.68, 0.12, 2.27], ["O", -0.91, 1.43, 2.29], ["O", -0.96, -1.26, -2.39], ["O", 1.69, -0.04, -2.46], ["O", -0.69, 1.66, -2.4], ["Nb", -2.59, -1.38, -0.98], ["Nb", -0.03, -2.81, 1.31], ["O", -1.58, -2.74, -0.08], ["Li", 2.56, -1.42, 1.3], ["O", 3.21, 0.11, -0.07], ["Nb", 2.66, -1.36, -1.23], ["Nb", -0.02, 3.1, -0.96]]}}}, "notes": {"on all the methods": ["Charges from +5 to −1 were calculated, in a supercell of 80 atoms whose images lie 10.3 Å apart. There, at one mean-value k-point, away from Γ, VASP relaxed 109 defect structures with PBEsol, and then, with r²SCAN, the best at each charge that the defect held. A relaxation stops, often at its first step in the second functional, once it is predicted to gain under 4 meV more in the first or 8 meV in the second (16 after its first step), and that gain is counted. One that runs out of steps may have up to 50 meV left. The size correction (after Kumagai and Oba) uses a static permittivity of 24 to 40 by axis. Of the structures in PBEsol, 64 began from random places, at charges of +5, +4, +3, +2, +1 and 0, and five of these came to no usable end. Where PBEsol left other forms near the best there, the lowest few were relaxed in r²SCAN too. Last, six in PBEsol began from the best structure of a nearby charge. That stage, with its finds carried to nearby charges, lowered the first supercell's own state by 0.08 eV at +3, 0.34 eV at +2, 0.36 eV at +1 and 0.48 eV at 0. Since the first supercell's size can decide between close structures, three more of them, at charges of +5 and +4, were relaxed in r²SCAN in a larger one too. For the charge +4 such a structure lies 0.15 eV (3% of HSE06's gap) below the earlier choice there, and 0.16 eV above it in the first supercell. It takes that one's place in both cells. A structure that was replaced didn't go on to the hybrids, in which it could be the lower.", "Only its likeliest places and some random ones were calculated, so a lower one may have been missed.", "A guest that takes a host atom's site, and leaves that atom between the others, can count as this defect too, but the search often misses such forms. The values aren't compared with those of the two as separate defects, which may cost less.", "At a charge of +4, +3, +2, +1 and 0 it has in effect taken one Li's site in the first supercell, so the atom without a site is the host's.", "Only the nearest neighbours are listed, so longer bonds may be left out.", "Every value leaves out spin–orbit coupling, which in r²SCAN narrows the host's gap by 0.04 eV (1%).", "The host was relaxed with its symmetry kept. On a coarser k-mesh that both codes took, VASP's gap with the supercell's PAW files differs from our DFT code's in HSE06 by −0.108 eV (−2.2%), and in DD-RSH-CAM by −0.125 eV (−2.1%). The conduction-band bottom is set by our DFT code's gap, so depths below it from VASP's cells would change by as much against VASP's own.", "DD-RSH-CAM's share of exact exchange comes from the electronic permittivity in r²SCAN, and wasn't made self-consistent. Fitted to the screening in the random-phase approximation on r²SCAN's bands, its inverse range is 1.40 Å⁻¹.", "The search can still miss a lower structure. In 91 settled defects of a random sample, twelve further random starting structures at each charge that they held lowered the least energy at some Fermi level by over 0.1 eV in 11, in r²SCAN's first supercell. The median of those falls was 0.4 eV (17% of the gap), and the largest 1.9 eV. Counting unstable charges too, 27 of 424 states fell by over 0.1 eV. This record's values include no such further random structures.", "At a charge of +3, +2, +1 and 0, the stage with random starts replaced the search's earlier state, for a gain of under 0.5 eV. That earlier state didn't go on to any larger supercell or hybrid, where it could be the lower. ", "To scale any error here, 0.1 eV is 2% of this crystal's gap in HSE06. The tests and other runs of ours that the methods' notes cite mostly used earlier builds of the programs."], "on r²SCAN": ["Aligned by the mean electrostatic potential, HSE06's valence-band top lies 0.71 eV below r²SCAN's, and its conduction-band bottom 0.38 eV above r²SCAN's, whose gap is 3.94 eV with the supercell's settings. Unless it is said below, a deep level stays put while those edges move, so its depth changes by that edge's shift.", "With r²SCAN, VASP also relaxed the states that are stable or nearly so in a larger supercell, of 190 atoms whose images lie 13.7 Å apart, and corrected them likewise. That changed their energies by +0.54 eV at +5, +0.04 eV at +4, −0.01 eV at +3, +0.02 eV at +2, +0.02 eV at +1, +0.11 eV at 0 and −0.04 eV at 0 with the electron trapped. The results include those changes, while the structures and the relaxation that follows a capture are the first cell's. Any other charge takes the change of the nearest one that was repeated without a trapped carrier, or of that one's earlier structure where the larger cell chose another. Counting from the valence-band top, and with the structures that the larger cell chose, the first cell alone gave (+5/+3) at 0.97 eV; (+3/+2) at 1.94 eV; (+2/+1) at 2.93 eV; (+1/0) at 4.51 eV. A still larger cell might move (+5/+4) by up to as much again, either way.", "At the level (+1/0) the electron is localised on a single Nb (one with 6 O neighbours), though it is at the point of spreading. Its energy is taken from the orbital that it fills, in the distorted cell with that orbital empty, since r²SCAN would spread it out, and moves with the conduction-band bottom from r²SCAN to HSE06. It isn't known whether the defect can turn negative, since no starting structure put a second electron into the first one's distortion.", "At a charge of +1, it has 3 O at 1.94 to 1.96 Å, and one Li atom has moved 3.0 Å away from it. At a charge of +2, with one unpaired electron and 68% of the atoms' spin on one Cu, it has 6 O at 1.95 to 2.34 Å, and one Li atom has moved 3.0 Å away from it. At a charge of +3, with two unpaired electrons and 49% of the atoms' spin on one Cu, it has 6 O at 1.98 to 2.04 Å, and one Li atom has moved 3.0 Å away from it. At a charge of +4, with one unpaired electron and 67% of the atoms' spin on one Cu and one O, it has 6 O at 1.90 to 2.07 Å, and one Li atom has moved 3.0 Å away from it. At a charge of +5, it has 6 O at 1.87 to 1.91 Å. At a charge of 0 the defect has the localised electron. 46% of its orbital is on one Nb, with 23% in all on two more Nb nearby. The first Nb's 6 bonds to O, of 1.88 to 2.15 Å, change by between −0.02 and +0.10 Å.", "At a charge of +1 the defect can capture a hole from the valence-band top, which frees 2.93 eV. The atoms then move, by 5.8 amu^½ Å in mass-weighted distance, and give 1.08 eV to phonons, so the emission peaks at 1.85 eV. Of that relaxation, 0.38 eV is the correction for the cell's size, mostly for the ions' polarisation beyond it. The motion and its forces are only those within the cell. By the forces that set off that motion, the phonons' mean energy is 47 meV, and so the Huang–Rhys factor is 23. That makes the band 0.53 eV wide at half its height in the cold, and 0.62 eV at 300 K. The two states' parabolas cross 0.79 eV up, which is the classical barrier to capture without light. Any error in HSE06's gap passes into these energies. Stiff modes rule the phonons' mean energy, so the Huang–Rhys factor is a lower bound. This isn't the light of a transition within Cu's own d or f shells, which wasn't calculated. The hole is taken from its band's edge, though by this method it first traps itself in this crystal, by 0.74 eV, which would lower the zero-phonon line by as much. In our tests of an earlier version of this method in GaN, emission peaks were 0.15 to 0.9 eV too low, or 4 to 26% of its gap.", "Where Cu has a partly filled d or f shell, its levels are less sure, since r²SCAN misplaces such a shell. At a charge of +5 the correction for the cell's size is 1.4 eV. It takes the charge as a point, and hasn't been tested here at so high a charge, so what rests on that state is less sure than usual.", "By this method an electron also traps itself in the perfect crystal, by 0.37 eV, so no more than the rest of its depth binds it to the defect.", "With the Fermi level less than 2.20 eV above the valence-band top its energy is below zero, so it would form until it had pushed the Fermi level back.", "The level (+5/+4) lies inside r²SCAN's own valence band, and would leave the gap if it moved with that edge to HSE06's. By this method, the last hole at a charge of +5 and +4 is bound hardly more deeply, if at all, than one that traps itself in the perfect crystal, which gains 0.74 eV with its self-interaction avoided. So it may belong or pass to the host, and those charges may not be stable. The charge +4 is stable by only 0.10 eV, which is within this method's error, so it may not be stable at all. In such a compound of Nb, HSE06's gap may be too wide as well as too narrow, and the levels' depths err with it. The edges' error also passes into the formation energies of charged states, and of those with a shallow or localised carrier.", "The chemical potentials rest on energies at 0 K in r²SCAN, by our DFT code, of the elements, the host and any competing phases, each relaxed within its symmetry and searched for lower magnetic states in small cells. Those phases were picked from lists of known and predicted crystals by earlier calculations and learned potentials' estimates, so one may have been missed. Unmeasured cells that seem to be only the host with a little of the guest weren't counted.", "No charge more positive than +5 was calculated, though it may reach one, so a level may be missing, and the formation energy too high."], "on HSE06": ["Our DFT code then relaxed the perfect cell and nine of the defect's structures in HSE06, on the same lattice. The perfect cell's atoms moved by up to 0.06 Å, which gained 0.96 eV, and the defect's structures were given the same moves beforehand. The valence-band top and the gap of 5.13 eV are HSE06's by our DFT code for the crystal's own cell, whose atoms were relaxed likewise, but on a k-mesh and with its symmetry kept. That widened the gap by 0.10 eV.", "At each structure's end our DFT code searched for a lower electronic state, with the net spin free. The atoms were held in that search, so it can miss a state that is lower only once they have moved. For the states that count it found none more than 0.03 eV lower.", "At a charge of +5 the defect was also relaxed from the structure and spin that it has in DD-RSH-CAM, which gave no clearly lower state that it holds tightly. At a charge of +4 the defect was also relaxed from the structure and spin that it has in DD-RSH-CAM, which gave the state that counts, whose gain on relaxing is from there.", "With r²SCAN, VASP also relaxed the states that are stable or nearly so in a larger supercell, of 190 atoms whose images lie 13.7 Å apart, and corrected them likewise. That changed their energies by +0.54 eV at +5, +0.04 eV at +4, −0.01 eV at +3, +0.02 eV at +2, +0.02 eV at +1 and −0.04 eV at 0. HSE06 wasn't run in that cell, and its energies at those charges are given the same changes. A still larger cell might move a level by up to as much again, either way. Any other charge takes the change of the nearest one that was repeated without a trapped carrier, or of that one's earlier structure where the larger cell chose another. Where its own electron is spread and not trapped, that state takes the change of the one without it.", "As the Fermi level rises through the gap, the defect's charge goes from +5 to +4, then +3, then +2, then +1, then 0. (+5/+4) lies 0.16 eV above the valence-band top and 4.97 eV below the conduction-band bottom. (+4/+3) lies 0.59 eV above the valence-band top and 4.54 eV below the conduction-band bottom. (+3/+2) lies 1.50 eV above the valence-band top and 3.63 eV below the conduction-band bottom. (+2/+1) lies 3.13 eV above the valence-band top and 2.00 eV below the conduction-band bottom. (+1/0) lies 4.50 eV above the valence-band top and 0.63 eV below the conduction-band bottom. No negative state was found to be stable in the gap (but no starting structure put a second electron into the first one's distortion).", "Counting from the valence-band top, the study from r²SCAN's energies, in HSE06's gap of 5.03 eV on r²SCAN's structure, has (+5/+4) at 0.60 eV; (+4/+3) at 0.79 eV; (+3/+2) at 1.97 eV; (+2/+1) at 2.93 eV; (+1/0) at 4.46 eV. That study's energy at a charge of 0 isn't plain r²SCAN's, whose self-interaction tends to spread a carrier. The trapped electron's energy is taken from its orbital, as calculated in the same structure without that carrier.", "At a charge of +1, it has 3 O at 1.99 to 2.02 Å, and one Li atom has moved 3.0 Å away from it. At a charge of +2, with one unpaired electron and 77% of the atoms' spin on one Cu, it has 6 O at 1.98 to 2.31 Å, and one Li atom has moved 3.0 Å away from it. At a charge of 0, with one unpaired electron and 91% of the atoms' spin on eight Nb, it has 3 O at 2.01 Å, and one Li atom has moved 3.1 Å away from it. At a charge of +3, with two unpaired electrons and 53% of the atoms' spin on one Cu, it has 6 O at 1.99 to 2.02 Å, and one Li atom has moved 3.0 Å away from it. At a charge of +4, with three unpaired electrons and 65% of the atoms' spin on one Cu and one O, it has 6 O at 1.97 to 2.01 Å, and one Li atom has moved 3.2 Å away from it.", "The defect's own relaxation in HSE06 gained 0.15 eV at +5, 0.06 eV at +4, 0.05 eV at +3, 0.03 eV at +2, 0.03 eV at +1 and 0.04 eV at 0. With self-interaction taken out, the study in r²SCAN traps an electron 0.57 eV from the conduction-band bottom, at a charge of 0. Methods can differ by half an eV or more on such a carrier, even on one structure.", "At a charge of +1 the defect can capture a hole from the valence-band top, which frees 3.13 eV. The atoms then move, by 5.8 amu^½ Å in mass-weighted distance, and give 1.29 eV to phonons, so the emission peaks at 1.84 eV. Of that relaxation, 0.40 eV is the correction for the cell's size, mostly for the ions' polarisation beyond it. The motion and its forces are only those within the cell. By the forces that set off that motion, the phonons' mean energy is 55 meV. That makes the band 0.63 eV wide at half its height in the cold, and 0.71 eV at 300 K. The two states' parabolas cross 0.65 eV up, which is the classical barrier to capture without light. Any error in HSE06's gap passes into these energies. Stiff modes rule the phonons' mean energy, and far softer ones the atoms' motion, so that Huang–Rhys factor can't be trusted. This isn't the light of a transition within Cu's own d or f shells, which wasn't calculated. This hybrid's light, as it's calculated here, wasn't checked against measurement.", "Where Cu has a partly filled d or f shell, its levels are less sure, since its starting structures and spins come from semilocal functionals, and a hybrid too can misplace such a shell. That near the valence-band top, and at so high a charge, (+5/+4) may not lie in the gap at all, given the error of the correction for the cell's size. At a charge of +5 the correction for the cell's size is 0.5 eV. It takes the charge as a point, and hasn't been tested here at so high a charge, so what rests on that state is less sure than usual.", "In the study in r²SCAN, the last hole at a charge of +5 and +4 is bound hardly more deeply, if at all, than one that traps itself in the perfect crystal, which gains 0.74 eV with its self-interaction avoided. So it may belong or pass to the host, and those charges may not be stable. In such a compound of Nb, HSE06's gap may be too wide as well as too narrow, and the levels' depths err with it.", "The search can miss holes that are trapped on separate anions, and the hybrid was given a further start for them only where its notes say so, on one choice of atoms. So a state with several holes may lie lower than any here, by some tenths of an eV or more, which would move or add levels on the valence band's side."], "on DD-RSH-CAM": ["Our DFT code then relaxed the perfect cell and nine of the defect's structures in DD-RSH-CAM, on the same lattice. The perfect cell's atoms moved by up to 0.08 Å, which gained 1.75 eV, and the defect's structures were given the same moves beforehand. The valence-band top and the gap of 6.19 eV are DD-RSH-CAM's by our DFT code for the crystal's own cell, whose atoms were relaxed likewise, but on a k-mesh and with its symmetry kept. That widened the gap by 0.16 eV. DD-RSH-CAM's share of exact exchange falls from 100% at short range to 20% at long range, which is the inverse of the crystal's electronic permittivity, and is half way between at 0.3 Å. Where a band edge is made of d levels whose shell isn't full, DD-RSH-CAM's gap can be far too wide: by 1 to 3 eV in the monoxides from MnO to NiO (Liu et al., 2020, J. Phys.: Condens. Matter 32, 015502). In our tests it is 0.7 eV too wide in TiO₂, whose shell is empty, and in LiCoO₂, whose cobalt has no moment, it is 6.5 eV where HSE06 gives 4.2.", "At each structure's end our DFT code searched for a lower electronic state, with the net spin free. The atoms were held in that search, so it can miss a state that is lower only once they have moved. At a charge of +5 the state that counts is that search's, with opposed moments and no net spin, and lies 1.75 eV below the state with no net spin from which the search began, which is part of its gain on relaxing. At a charge of +4 the state that counts is that search's, with three unpaired electrons, and lies 0.09 eV below the state with one unpaired electron from which the search began, which is part of its gain on relaxing.", "At a charge of +5 the defect was also relaxed from the structure and spin that it has in HSE06, which gave no clearly lower state that it holds tightly. At a charge of +4 the defect was also relaxed from the structure and spin that it has in HSE06, which gave no clearly lower state that it holds tightly.", "With r²SCAN, VASP also relaxed the states that are stable or nearly so in a larger supercell, of 190 atoms whose images lie 13.7 Å apart, and corrected them likewise. That changed their energies by +0.54 eV at +5, +0.04 eV at +4, −0.01 eV at +3, +0.02 eV at +2, +0.02 eV at +1 and −0.04 eV at 0. DD-RSH-CAM wasn't run in that cell, and its energies at those charges are given the same changes. A still larger cell might move a level by up to as much again, either way. Any other charge takes the change of the nearest one that was repeated without a trapped carrier, or of that one's earlier structure where the larger cell chose another. Where its own electron is spread and not trapped, that state takes the change of the one without it.", "As the Fermi level rises through the gap, the defect's charge goes from +5 to +4, then +3, then +2, then +1, then 0. (+5/+4) lies 0.33 eV above the valence-band top and 5.86 eV below the conduction-band bottom. (+4/+3) lies 1.59 eV above the valence-band top and 4.60 eV below the conduction-band bottom. (+3/+2) lies 1.73 eV above the valence-band top and 4.47 eV below the conduction-band bottom. (+2/+1) lies 4.83 eV above the valence-band top and 1.37 eV below the conduction-band bottom. (+1/0) lies 5.26 eV above the valence-band top and 0.94 eV below the conduction-band bottom. No negative state was found to be stable in the gap (but no starting structure put a second electron into the first one's distortion).", "Counting from the valence-band top, the study from r²SCAN's energies, in HSE06's gap of 5.0 eV, has (+5/+4) at 0.60 eV; (+4/+3) at 0.79 eV; (+3/+2) at 1.97 eV; (+2/+1) at 2.93 eV; (+1/0) at 4.46 eV. That puts (+5/+4) 4.43 eV, (+4/+3) 4.24 eV, (+3/+2) 3.06 eV, (+2/+1) 2.10 eV and (+1/0) 0.57 eV below HSE06's conduction-band bottom. That study's energy at a charge of 0 isn't plain r²SCAN's, whose self-interaction tends to spread a carrier. The trapped electron's energy is taken from its orbital, as calculated in the same structure without that carrier.", "At a charge of +1, it has 3 O at 2.04 Å, and one Li atom has moved 3.0 Å away from it. At a charge of +2, with one unpaired electron and 88% of the atoms' spin on one Cu, it has 6 O at 1.99 to 2.28 Å, and one Li atom has moved 3.1 Å away from it. At a charge of 0, with one unpaired electron and 70% of the atoms' spin on one Nb, it has 3 O at 2.04 to 2.06 Å, and one Li atom has moved 3.1 Å away from it. At a charge of +3, with two unpaired electrons and 66% of the atoms' spin on one Cu, it has 6 O at 1.97 to 2.00 Å, and one Li atom has moved 3.0 Å away from it. At a charge of +4, with three unpaired electrons and 75% of the atoms' spin on one Cu and one O, it has 6 O at 1.93 to 1.99 Å, and one Li atom has moved 3.2 Å away from it.", "The defect's own relaxation in DD-RSH-CAM gained 2.05 eV at +5, 1.10 eV at +4, 0.19 eV at +3, 0.07 eV at +2, 0.08 eV at +1 and 0.21 eV at 0. With self-interaction taken out, the study in r²SCAN traps an electron 0.57 eV from the conduction-band bottom, at a charge of 0. Methods can differ by half an eV or more on such a carrier, even on one structure.", "At a charge of +3 the defect can capture an electron from the conduction-band bottom, which frees 4.47 eV. The atoms then move, by 2.4 amu^½ Å in mass-weighted distance, and give 1.38 eV to phonons, so the emission peaks at 3.08 eV. Of that relaxation, 0.38 eV is the correction for the cell's size, mostly for the ions' polarisation beyond it. The motion and its forces are only those within the cell. By the forces that set off that motion, the phonons' mean energy is 72 meV, and so the Huang–Rhys factor is 19. That makes the band 0.74 eV wide at half its height in the cold, and 0.79 eV at 300 K. The two states' parabolas cross 1.7 eV up, which is the classical barrier to capture without light. Any error in DD-RSH-CAM's gap passes into these energies. Stiff modes rule the phonons' mean energy, so the Huang–Rhys factor is a lower bound. This isn't the light of a transition within Cu's own d or f shells, which wasn't calculated. This hybrid's light, as it's calculated here, wasn't checked against measurement.", "Where Cu has a partly filled d or f shell, its levels are less sure, since its starting structures and spins come from semilocal functionals, and a hybrid too can misplace such a shell. At a charge of +5 the correction for the cell's size is 0.8 eV. It takes the charge as a point, and hasn't been tested here at so high a charge, so what rests on that state is less sure than usual.", "The charge +3 is stable by only 0.07 eV, which is within this method's error, so it may not be stable at all. In the study in r²SCAN, the last hole at a charge of +5 and +4 is bound hardly more deeply, if at all, than one that traps itself in the perfect crystal, which gains 0.74 eV with its self-interaction avoided. So it may belong or pass to the host, and those charges may not be stable.", "The search can miss holes that are trapped on separate anions, and the hybrid was given a further start for them only where its notes say so, on one choice of atoms. So a state with several holes may lie lower than any here, by some tenths of an eV or more, which would move or add levels on the valence band's side."]}, "run_times": ["HSE06 single point, with a search for lower states, in our DFT code, 2 runs (80 to 81 atoms): 359 to 536 s each on 8 vCPUs (AMD EPYC).", "HSE06 relaxation, with a search for lower states, in our DFT code, 11 runs (80 to 81 atoms): 281 to 8,808 s each on 8 vCPUs (AMD EPYC, Intel Xeon).", "HSE06 band edges of the host in our DFT code (10 atoms): 14 s on 16 vCPUs (AMD EPYC).", "HSE06 relaxation of the host's own cell in our DFT code (10 atoms): 31 s on 8 vCPUs (AMD EPYC).", "HSE06 band edges of the host in our DFT code (10 atoms): 104 s on 8 vCPUs (Intel Xeon).", "DD-RSH-CAM single point, with a search for lower states, in our DFT code, 2 runs (80 to 81 atoms): 384 to 5,593 s each on 8 vCPUs (AMD EPYC, Intel Xeon).", "DD-RSH-CAM relaxation, with a search for lower states, in our DFT code, 12 runs (80 to 81 atoms): 386 to 15,805 s each on 8 vCPUs (AMD EPYC, Intel Xeon).", "DD-RSH-CAM band edges of the host in our DFT code (10 atoms): 30 s on 16 vCPUs (AMD EPYC).", "DD-RSH-CAM relaxation of the host's own cell in our DFT code (10 atoms): 57 s on 8 vCPUs (AMD EPYC).", "DD-RSH-CAM band edges of the host in our DFT code (10 atoms): 84 s on 8 vCPUs (Intel Xeon).", "HSE06 single point of a reference in our DFT code (1 atoms): 38 s on 8 vCPUs (AMD EPYC).", "r²SCAN single point, with a search for lower states, in our DFT code, 7 runs (80 to 81 atoms): 29 to 182 s each on 8 vCPUs (AMD EPYC, Intel Xeon).", "r²SCAN single point of a reference in our DFT code (1 atoms): 4 s on 8 vCPUs (AMD EPYC).", "G₀W₀ of the host in our DFT code (10 atoms): 11 s on 16 vCPUs (AMD EPYC).", "G₀W₀ of a doped supercell in our DFT code, 2 runs (81 atoms): 208 to 220 s each on 16 vCPUs (Intel Xeon)."]}